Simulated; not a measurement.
{"formula": "GdPt2", "space_group": "Fd-3m", "property": "the formation energy and the cohesive energy", "method": {"name": "the RPA on formation and cohesion, starting from the crystal as relaxed in r²SCAN", "program": "VASP 6.6.1", "as_run": ["VASP calculated the energy by the RPA, with exact exchange, on r²SCAN's orbitals, for the structure that r²SCAN relaxed, and moved no atom."], "by_quantity": ["formation energy: RPA"], "in_general": "Exact exchange plus correlation in the random-phase approximation (RPA), on r²SCAN's orbitals, for the relaxed crystal, its elements and most free atoms, without vibrations. It takes metals and magnets. In our tests it missed 41 measured formation enthalpies by 0.05 eV per atom on average, and r²SCAN by 0.07. Twelve light insulators' cohesive energies were 0.1 to 0.4 eV per atom below the measurements in Goldzak et al. (2022). VASP gives the exchange and correlation energies. In a second check, our DFT code repeats them for the crystal and most elements, but no free atom. Our own scripts combine and extrapolate runs with several cutoffs, k-meshes, boxes and frozen cores.", "caveats": ["In our two tests on magnetic alloys the RPA was no surer than r²SCAN: both came within 0.02 eV per atom of CoPt's measured formation enthalpy, and bound FePt about 0.1 too strongly.", "The error is judged from the changes with the k-mesh and from tests against a second program. It leaves out the RPA's own error.", "The RPA's orbitals, r²SCAN's and not PBEsol's, were chosen here partly because they matched measured energies and volumes slightly better, in tests that may have included this crystal."]}, "notes": ["VASP calculated the energy by the RPA, with exact exchange, on r²SCAN's orbitals, for the structure that r²SCAN relaxed, and moved no atom.", "In our two tests on magnetic alloys the RPA was no surer than r²SCAN: both came within 0.02 eV per atom of CoPt's measured formation enthalpy, and bound FePt about 0.1 too strongly.", "The error is judged from the changes with the k-mesh and from tests against a second program. It leaves out the RPA's own error. The calculations went as far as 64 k-points for GdPt₂."], "caution": "Some of these results are doubtful; see the notes after them.", "values": {"formation_energy_by_the_RPA_in_eV_per_atom": -1.1, "cohesive_energy_by_the_RPA_in_eV_per_atom": null}, "structure": {"origin_choice": 2, "cell": {"a": 7.676}, "sites": [["Gd", "8a", 0.125, 0.125, 0.125], ["Pt", "16d", 0.5, 0.5, 0.5]], "relaxed_in": "r²SCAN", "starting_structure": "a measured one from the Crystallography Open Database"}, "notes_on_the_results": {"notes": ["Formation energy by the RPA: −1.10 ± 0.05 eV per atom, from ferromagnetic hcp Gd (space group P6_3/mmc) and fcc Pt (space group Fm-3m), whose energies were found beforehand. VASP has no atomic dataset made for the empty states of Eu, Gd or Yb, and the error has a rough allowance for that. In our tests on four of their compounds, none with trivalent Eu or Yb, two programs' RPA formation energies differed by up to 0.05 eV per atom. Solid Gd and Pt are as r²SCAN+rVV10 relaxed them.", "r²SCAN itself gives a formation energy of −1.144 eV per atom.", "There is no cohesive energy by the RPA, since this set-up has no energy for a free atom of Gd. r²SCAN itself gives a cohesive energy of 6.27 eV per atom.", "GdPt₂ was run with spin, in the magnetic order that it was relaxed in, and r²SCAN's orbitals give it up to 6.5 μB on an atom."], "on_the_method": {"caveats": ["VASP has no atomic dataset made for the empty states of Eu, Gd or Yb, and the error has a rough allowance for that. In our tests on four of their compounds, none with trivalent Eu or Yb, two programs' RPA formation energies differed by up to 0.05 eV per atom."], "uncertainty_of_the_calculation": {"formation energy": "0.05 eV per atom"}}}, "run_times": {"this_calculation": ["Choice of k-meshes: 1 s on 4 vCPUs (AMD EPYC).", "VASP, r²SCAN ground state, 2 runs (6 atoms, spin-polarised): 42 s (3×3×3 k-mesh) and 6.1 min (12×12×12 k-mesh) on 16 vCPUs (Intel Xeon).", "VASP, RPA@r²SCAN total energy with its ground state (6 atoms, 3×3×3 k-mesh, 540 eV cutoff, all bands, 360 eV response cutoff, spin-polarised): 3.8 h on 32 vCPUs (Intel Xeon).", "VASP, RPA@r²SCAN total energy at reduced cutoffs with its ground state, 3 runs (6 atoms, 400 eV cutoff, bands to 197 eV, 134 eV response cutoff, spin-polarised): from 6.2 min (3×3×3 k-mesh) to 23 min (4×4×4 k-mesh) on 32 vCPUs, summing to 41 min.", "Together these used 145 vCPU-hours."]}}